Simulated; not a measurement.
{"fragment": "CH2CHCC", "formula": "C4H3", "face": "Mo(321)", "about": "Part of a network of reactions for the thermal atomic layer deposition of Mo on itself. The slab was cut from the crystal at rev-vdW-DF2's lattice (a = 3.149 Å), and is 8.2 Å thick, with its lowest 45% of atoms held. It has narrow (110) terraces, between close-packed steps. In rev-vdW-DF2's tests of this slab with Cl, CO and an adatom, a finer k-mesh than the energies' moved an energy of adsorption by up to 0.02 eV (0.9%), a wider cell (where the site was the same) by 0.010 eV (0.5%), and more held layers by 0.007 eV (0.4%), where the percentages are of those energies' mean size.", "method": "Plane-wave PAW DFT. rev-vdW-DF2 made the structures and vibrations, from starts that learned potentials proposed, and r²SCAN+rVV10, optB88-vdW and RPBE are single points on those structures. optB88-vdW is close kin to rev-vdW-DF2, so their agreement shows little, and RPBE has no dispersion, so it binds large fragments too weakly. A star marks what is adsorbed. Each fragment is alone in its cell on a clean face, where a film that grows is crowded and rough. Energies are electronic, with no zero-point energy unless they say so. The slab is Mo66, with its lowest 30 atoms held, in a cell of 1.11 nm² by 25 Å, with a dipole correction. Its k-mesh is 2×2 shifted for structures and 3×3 for energies, which are extrapolated from a Gaussian smearing of 0.2 eV. Each energy had a search for lower electronic states. rev-vdW-DF2's also tested for a magnet, and the other methods have spin only where it found one. Free molecules and solids were relaxed in rev-vdW-DF2 too, in cells and meshes of their own, and each method has one cutoff for them and the slab. Atoms count as bonded within 1.22 times the sum of their covalent radii plus 0.1 Å, and hollows of different stacking aren't told apart. Wavenumbers are with the slab held still, so by the reduced mass the stretch of a bond to one of its atoms is too low, by up to about half where that atom is much the lighter.", "search": "The learned potential PET-MAD relaxed 112 starts, which were made by docking it at random sites. It then tried 64 changes to the lowest. Another learned potential relaxed 144 more starts. DFT relaxed 5 of the proposed structures.", "known_errors": ["Against 9 binding energies of H, O and small molecules on Ru, Rh and Ir, derived from measurements, the mean absolute error was 0.33 eV (29% of the mean size) in rev-vdW-DF2, 0.49 (43%) in r²SCAN+rVV10, 0.33 (29%) in optB88-vdW and 0.29 (25%) in RPBE. In rev-vdW-DF2, all of them were too strong. RPBE's error is mostly that of NH₃ and two alkanes, which it binds too weakly or not at all. In rev-vdW-DF2, 7 differences between them of over 0.2 eV (0.61 on average) were 25% off, and 100% had the right sign. So rev-vdW-DF2 missed our pass mark (0.2 eV and 25%, with differences under 50% off and 85% right in sign). Trends between faces are barely tested. No measured case had a halogen, a precursor or a large ligand, or was on Mo or a compound.", "A random 75 early fragments were searched again, about three times as hard and from another seed. In rev-vdW-DF2 that found a state over 0.1 eV lower (3% of a mean formation energy) in 6 of them, by at most 0.8 eV. The larger ones among them had had about 50 to 65 starts on PET-MAD, where later ones have 112."], "formation_energy_eV": {"reaction": "4 CH4(g) → CH2CHCC* + 6.5 H2(g)", "rev-vdW-DF2": 2.53, "r²SCAN+rVV10": 2.87, "optB88-vdW": 2.68, "RPBE": 3.98, "range": "1.45 eV, 48% of their mean size (0.34 eV without RPBE)", "signs": "agree"}, "in_rev-vdW-DF2": {"bonded": "C to 3 Mo; C to 4 Mo; C to 1 Mo; C to 2 Mo; H to 1 Mo", "bonds_to_the_slab_Å": {"C1–Mo(s)": [2.04, 2.14, 2.19], "C2–Mo(s)": [2.32, 2.38, 2.44, 2.55], "C3–Mo(s)": [2.25], "C5–Mo(s)": [2.3, 2.37], "H6–Mo(s)": [2.16]}, "own_bonds_Å": {"C1–C2": 1.42, "C2–C3": 1.44, "C3–H4": 1.1, "C3–C5": 1.46, "C5–H6": 1.13, "C5–H7": 1.1}, "bader_charge_e": -1.76, "bader_charges_e": {"C1": -0.84, "C2": -0.47, "C3": -0.16, "H4": 0.04, "C5": -0.37, "H6": -0.0, "H7": 0.03}, "work_function_eV": {"clean": 4.45, "with_it": 4.26}, "d_band_centre_of_the_bonded_atoms_when_clean_eV": -0.2, "largest_move_of_a_slab_atom_Å": 0.13, "wavenumbers_cm-1": "183 238 300 317 367 409 433 491 616 685 737 895 984 1062 1116 1231 1335 1341 2588 3012 3026", "poses_and_their_eV_above_it_on_the_structures_mesh": [["C to 3 Mo; C to 4 Mo; C to 1 Mo; C to 2 Mo; H to 1 Mo", 0.0], ["C to 4 Mo; C to 3 Mo (×2); C to 1 Mo; H to 1 Mo", 0.14], ["C to 3 Mo (×2); C to 1 Mo; C to 2 Mo", 0.17], ["C to 4 Mo; C to 3 Mo; C to 1 Mo; C to 2 Mo", 0.37]], "structure_Å": "C1 0.00 0.00 0.30; C2 0.33 -1.36 0.52; C3 0.03 -2.17 1.67; H4 -0.50 -1.71 2.51; C5 0.46 -3.57 1.77; H6 1.56 -3.72 1.55; H7 0.17 -4.06 2.71; Mo(s) -1.10 -0.65 -1.47; Mo(s) 1.89 -0.13 -0.69; Mo(s) -0.11 1.82 -0.62; Mo(s) 0.95 -2.53 -1.46; Mo(s) -1.07 -3.31 0.07; Mo(s) 0.91 -5.15 0.07"}, "run_times": ["a search for a fragment's poses with the learned potential PET-MAD (73 atoms): 247 s on 16 vCPUs (AMD EPYC).", "relaxations with a learned potential, and not DFT (73 atoms): 12 s on one shared H100.", "rev-vdW-DF2 relaxation of a slab, 6 runs (66 to 73 atoms): 29 to 211 s each on 16 vCPUs (AMD EPYC, Intel Xeon).", "rev-vdW-DF2 single point on a slab, with a search for lower electronic states, 3 runs (66 to 73 atoms): 16 to 503 s each on 16 vCPUs (AMD EPYC).", "r²SCAN+rVV10 single point on a slab, with a search for lower electronic states, 2 runs (66 to 73 atoms): 117 to 193 s each on 16 vCPUs (AMD EPYC).", "optB88-vdW single point on a slab, with a search for lower electronic states, 2 runs (66 to 73 atoms): 36 to 145 s each on 16 vCPUs (AMD EPYC, Intel Xeon).", "RPBE single point on a slab, with a search for lower electronic states, 2 runs (66 to 73 atoms): 34 to 198 s each on 16 vCPUs (AMD EPYC, Intel Xeon).", "rev-vdW-DF2 force constants of an adsorbate by finite differences in the DFT code, 2 runs (73 atoms): 237 to 1,286 s each on 16 vCPUs (AMD EPYC, Intel Xeon)."]}